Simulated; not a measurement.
{"formula": "Tl6PbCl8", "space_group": "R-3", "property": "refractive index and optical absorption", "method": {"name": "r²SCAN+rVV10 by independent particles, moved to HSE06's gap, without excitons, local fields, phonons or spin–orbit coupling", "program": "dft", "known_error": "In our tests on 54 crystals with direct gaps over 1.2 eV, it missed the refractive index measured below the gap by 3% on average, while Abbe numbers were about a quarter too high, and absorption near the edge was often only half the measured."}, "notes": ["If p, d or f levels of Tl and Pb form a band edge, spin–orbit coupling mixes them, which can brighten a weak or forbidden transition, though not one that parity forbids.", "The onsets share the error of HSE06's gap. In our tests on ten halides of Tl or Pb, HSE06 without spin–orbit coupling missed the measured gap by 0.3 eV on average, either way.", "In our tests on five halides of Tl or Pb, HSE06's gap with the coupling was 0.4 to 1.0 eV narrower than the measured one.", "Coordinates of k are in the reciprocal axes of the conventional cell.", "The remaining notes are on the crystal's structure and ground state.", "Without spin–orbit coupling, the gap in r²SCAN+rVV10 of a halide of Tl or Pb is typically about 10% too narrow.", "With spin–orbit coupling a gap in r²SCAN+rVV10 is usually too narrow, so it needn't be nearer the real one than the gap without."], "caution": "Some of these results are doubtful; see the notes after them.", "values": {"refractive_index_at_long_wavelengths": 2.1, "electronic_permittivity": 4.39, "refractive_index_at_589_nm": 2.18, "refractive_index_at_589_nm_by_polarisation": {"across c": 2.18, "along c": 2.19}, "birefringence_at_long_wavelengths": 0.012, "birefringence_at_589_nm": 0.018, "abbe_number": 17, "onset_of_direct_absorption_at_1_per_μm_eV": 4.12, "onset_above_band_gap_eV": 0.06, "onset_of_direct_absorption_at_10_per_μm_eV": 4.19, "direct_absorption_at_589_nm_per_μm": 0, "efficiency_of_an_ideal_solar_cell_0.5_μm_thick_by_direct_absorption_percent": 0.0}, "structure": {"cell": {"a": 9.352, "c": 18.593}, "sites": [["Tl", "18f", 0.0148, 0.4043, 0.92], ["Pb", "3a", 0, 0, 0], ["Cl", "6c", 0, 0, 0.33], ["Cl", "18f", 0.0018, 0.2545, 0.0866]], "relaxed_in": "r²SCAN+rVV10", "starting_structure": "a calculated one from the Alexandria database"}, "ground_state": {"method": "r²SCAN+rVV10", "program": "dft", "energy_above_hull_meV_per_atom": 42, "magnetic_order": "none"}, "notes_on_the_results": {"notes": ["Every transition is moved up by 0.50 eV, which makes the least direct gap 4.12 eV, as in HSE06. The band gap in HSE06 is 4.06 eV, and without phonons nothing is absorbed between the two.", "The transition across r²SCAN+rVV10's least direct gap, at a point near k = (0.5, −0.23, 0.73), is weak: its Kane energy 2|p|²/m is 0.77 eV, as a mean over polarisations (0.11 across c and 2.1 along c). The first transition at that point whose mean Kane energy is 1 eV or more lies 0.51 eV higher. But absorption is strong just above that gap, so the transition across the least direct gap doesn't describe the edge.", "Up to 11 eV, the mean ε₂, smoothed by 0.1 eV, has a peak of 8.4 at 6.3 eV.", "Spin–orbit coupling, which is left out, narrows the least direct gap by 0.45 eV, and may move the onsets by as much."]}, "run_times": {"this_property": ["HSE06 single point with band energies (15 atoms, 16 k-points, bands at 6 k-points): 34 s on 16 vCPUs (Intel Xeon).", "r²SCAN+rVV10 single point with independent-particle optics (15 atoms, 50 k-points, 156 bands, k·p interpolation between the k-points): 2.4 min on 4 vCPUs (Intel Xeon).", "r²SCAN+rVV10 single point with independent-particle optics (15 atoms, 50 k-points, 1 k-point for the optics, 40 empty bands): 68 s on 4 vCPUs (Intel Xeon).", "Together these used 23 vCPU-minutes."]}}